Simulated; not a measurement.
{"formula": "Sr2CuO2Br", "space_group": "R-3m", "property": "point defect", "of": {"defect": "Sr vacancy"}, "method": {"name": "r²SCAN supercell at one k-point, searched from several starting structures in PBEsol, corrected for its size, and set against HSE06's band edges", "program": "VASP 6.6.1, with our DFT code for the band edges and the permittivity, and pydefect 0.10.1 for the correction"}, "notes": ["The remaining notes are on the crystal's structure and ground state.", "r²SCAN puts Cu's and Ag's filled d levels too high, so such a compound's gap is typically 0.8 to 1.5 eV too narrow, and can close."], "caution": "Some of these results are doubtful; see the notes after them.", "structure": {"cell": {"a": 4.043, "c": 28.322}, "sites": [["Sr", "6c", 0, 0, 0.2475], ["Cu", "3a", 0, 0, 0], ["O", "6c", 0, 0, 0.0633], ["Br", "3b", 0, 0, 0.5]], "relaxed_in": "r²SCAN", "starting_structure": "a measured one from the Crystallography Open Database"}, "values": {"host_band_gap_eV": 4.18, "stable_charges": [0, -1, -2], "transition_levels": [{"charges": "0/-1", "above_valence_band_eV": 1.43, "below_conduction_band_eV": 2.75}, {"charges": "-1/-2", "above_valence_band_eV": 1.97, "below_conduction_band_eV": 2.22}], "formation_energy_with_fermi_level_at_valence_band_top_eV": {"0": 2.95, "-1": 4.38, "-2": 6.35}, "formation_energy_with_fermi_level_in_mid_gap_eV": 2.17, "growth_for_these_energies": {"favours_the_defect": "most", "chemical_potentials_from_elements_at_0_K_eV": {"Sr": -4.16}, "in_equilibrium_with": ["elemental Cu", "solid Sr₂CuO₃ from the Materials Project", "solid Sr₂CuO₂Br₂ from the Materials Project"]}, "opposite_growth": {"chemical_potentials_from_elements_at_0_K_eV": {"Sr": -3.89}, "in_equilibrium_with": ["elemental Cu", "solid SrO from the Materials Project", "solid Sr₄OBr₆ from the Materials Project"], "adds_to_formation_energy_eV": 0.27}, "unpaired_electrons": {"0": 2, "-1": 1, "-2": 0}}, "ground_state": {"method": "r²SCAN", "program": "our DFT code", "energy_above_hull_meV_per_atom": 0, "magnetic_order": "none"}, "notes_on_the_results": {"notes": ["Charges from +2 to −2 were calculated, in a supercell of 48 atoms whose images lie 10.7 Å apart. There, at one mean-value k-point, away from Γ, VASP relaxed 24 defect structures with PBEsol, and then, with r²SCAN, the best at each charge that the defect held. A relaxation stops, often at its first step in the second functional, once it is predicted to gain under 4 meV more in the first or 8 meV in the second, and that gain is counted. One that runs out of steps may have up to 50 meV left. The size correction (after Kumagai and Oba) uses a static permittivity of 7.4.", "Aligned by the mean electrostatic potential, HSE06's valence-band top lies 1.10 eV below r²SCAN's, and its conduction-band bottom 0.23 eV above r²SCAN's, whose gap is 2.85 eV with the supercell's settings. Unless it is said below, a deep level stays put while those edges move, so its depth changes by that edge's shift.", "At a charge of −2, its 3 nearest O (at first 2.42 Å away) move about 0.55 Å outwards. At a charge of −1, with one unpaired electron and 75% of the atoms' spin on three Cu and three O, its 3 nearest O (at first 2.42 Å away) move about 0.55 Å outwards. At a charge of 0, with two unpaired electrons and 67% of the atoms' spin on three Cu and three O, its 3 nearest O (at first 2.42 Å away) move about 0.5 Å outwards.", "The following capture's numbers are only for information, and aren't settled, since its level may in truth be shallow. At a charge of −1 the defect can capture an electron from the conduction-band bottom, which frees 2.22 eV. The atoms then move, by 1.2 amu^½ Å in mass-weighted distance, and give 0.27 eV to phonons, so the emission peaks at 1.95 eV. Of that relaxation, 0.18 eV is the correction for the cell's size, mostly for the ions' polarisation beyond it. The motion and its forces are only those within the cell. By the forces that set off that motion, the phonons' mean energy is 60 meV, and so the Huang–Rhys factor is 4.6. That makes the band 0.30 eV wide at half its height in the cold, and 0.33 eV at 300 K. The two states' parabolas cross 3.5 eV up, which is the classical barrier to capture without light. Any error in HSE06's gap passes into these energies.", "At a charge of +2 at least one starting structure didn't settle, or rearranged the whole cell, and is left out. At a charge of 0 or above, the vacancy's holes can bond the anions around it in many ways. So further starting structures brought those anions together, or moved one towards the empty site. The most promising new structures, if any, were also relaxed in r²SCAN, and count where it finds them clearly lower. A still lower one isn't ruled out.", "These numbers aren't settled, and are only for information. With the Fermi level at the valence-band top, the formation energy came out at 5.07 eV at a charge of +1.", "Br₂ and O₂ are taken as no richer than at 1000 K and 1 bar, and all else is at 0 K. With the Fermi level less than 1.01 eV below the conduction-band bottom its energy is below zero, so it would form until it had pushed the Fermi level back.", "The depth of the level (−1/−2) is nearly all the valence-band top's move to HSE06's and the size correction, so it may in truth be shallow. Each charge's spin was chosen at a k-point that splits degenerate levels, and in PBEsol unless another came close there, so a higher one may be the true one. HSE06 often makes so wide a gap too narrow, by a few tenths of an eV or, in the widest, by over 2 eV, so levels may lie further from one edge or both than is given, and one just inside the true gap may be missed. The edges' error also passes into the formation energies of charged states, and of those with a shallow or localised carrier."], "on_the_method": {"known_error": "This sort of defect wasn't checked systematically, but donors' levels deeper than 0.1 eV were 0.4 eV from measured ones on average, and anion vacancies' 0.6 eV; formation energies were 0.5 eV off for Schottky and Frenkel pairs, nearly all in halides, and a like calculation of neutral oxygen vacancies was 0.8 eV off."}}, "run_times": {"this_property": ["Our DFT code, r²SCAN single point (6 atoms, 100 k-points): 4 s on 4 vCPUs (AMD EPYC).", "Our DFT code, HSE06 single point with band energies (6 atoms, 100 k-points, bands at 1 k-point): 21 s on 16 vCPUs (AMD EPYC).", "Our DFT code, r²SCAN single point with band energies (6 atoms, 144 k-points, bands at 4 k-points): 4 s on 4 vCPUs (AMD EPYC).", "Our DFT code, r²SCAN DFPT Γ-point phonons, permittivity and Born charges with their ground state (6 atoms, 121 k-points, further k-points of its own for the field's response): 15 s on 16 vCPUs (AMD EPYC).", "pydefect, finite-size charge corrections, 28 runs: 2 to 4 s each on 4 vCPUs, summing to 69 s.", "Its runs, timed or not, include those on the perfect crystal, and any on an element, but not those behind its hull of competing phases."]}}